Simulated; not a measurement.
{"formula": "ZrSe3", "space_group": "P2_1/m", "property": "point defect", "of": {"defect": "S on Se's site", "site": ["Se", "2e", 0.737, 0.25, 0.4456]}, "method": {"name": "r²SCAN+rVV10 supercell at one k-point, searched from several starting structures in PBEsol, corrected for its size, and set against HSE06's band edges", "program": "VASP 6.6.1, with our DFT code for the band edges and the permittivity, and pydefect 0.10.1 for the correction", "known_error": "This sort of defect wasn't checked systematically, but donors' levels deeper than 0.1 eV were 0.4 eV from measured ones on average, and anion vacancies' 0.6 eV; formation energies were 0.5 eV off for Schottky and Frenkel pairs, nearly all in halides, and a like calculation of neutral oxygen vacancies was 0.8 eV off."}, "notes": ["Charges from +2 to −2 were calculated, in a supercell of 48 atoms whose images lie 10.3 Å apart. There, at one mean-value k-point, away from Γ, VASP relaxed 15 defect structures with PBEsol, and then, with r²SCAN+rVV10, the best at each charge that the defect held. A relaxation stops, often at its first step in the second functional, once it is predicted to gain under 4 meV more in the first or 8 meV in the second, and that gain is counted. One that runs out of steps may have up to 50 meV left. The size correction (after Kumagai and Oba) uses a static permittivity of 6.9 to 17.4 by axis. Of three sites it is on the one that is lowest at a charge of 0, by 0.10 and 0.12 eV in PBEsol. Its other charges were started only there, and on another site its levels may differ.", "An electron that might trap itself beside it wasn't sought. Only the nearest neighbours are listed, so longer bonds may be left out."], "caution": "The crystal's structure or ground state is in some doubt; see the notes after the results.", "values": {"host_band_gap_eV": 1.04, "stable_charges": [0], "transition_levels": [], "formation_energy_with_fermi_level_at_valence_band_top_eV": {"0": 0.05}, "formation_energy_with_fermi_level_in_mid_gap_eV": 0.05, "growth_for_these_energies": {"favours_the_defect": "most", "chemical_potentials_from_elements_at_0_K_eV": {"S": -0.35, "Se": 0.0}, "in_equilibrium_with": ["solid ZrSe₂S from OQMD"]}}, "structure": {"cell": {"a": 5.438, "b": 3.762, "c": 9.494, "beta": 97.56}, "sites": [["Zr", "2e", 0.2144, 0.25, 0.3435], ["Se", "2e", 0.0446, 0.25, 0.8267], ["Se", "2e", 0.6141, 0.25, 0.8326], ["Se", "2e", 0.737, 0.25, 0.4456]], "relaxed_in": "r²SCAN+rVV10", "starting_structure": "a measured one from the Crystallography Open Database"}, "ground_state": {"method": "r²SCAN+rVV10", "program": "our DFT code", "energy_above_hull_meV_per_atom": 0, "magnetic_order": "none"}, "notes_on_the_results": {"notes": ["Aligned by the mean electrostatic potential, HSE06's valence-band top lies 0.21 eV below r²SCAN+rVV10's, and its conduction-band bottom 0.22 eV above r²SCAN+rVV10's, whose gap is 0.61 eV with the supercell's settings. Unless it is said below, a deep level stays put while those edges move, so its depth changes by that edge's shift.", "The defect is neutral at every Fermi level, with no level in the gap.", "At a charge of 0, it has 4 Zr at 2.63 to 2.86 Å, where Se had 4 Zr at 2.73 to 2.89 Å.", "The remaining notes are on the crystal's structure and ground state.", "At its size, the gap in r²SCAN+rVV10 is typically 20 to 40% too narrow, by our tests, and can be under half the real one."]}, "run_times": {"this_property": ["Our DFT code, r²SCAN single point, 2 runs (8 atoms): 15 s (48 k-points) and 20 s (210 k-points) on 4 vCPUs (Intel Xeon).", "Our DFT code, r²SCAN single point with band energies (8 atoms, 120 k-points, bands at 191 k-points): 21 s on 16 vCPUs (Intel Xeon).", "Our DFT code, r²SCAN single point with band energies, 4 runs (8 atoms, 120 k-points): from 7 s (bands at 4 k-points) to 17 s (bands at 29 k-points) on 4 vCPUs, summing to 49 s.", "Our DFT code, HSE06 single point with band energies (8 atoms, 80 k-points, bands at 4 k-points): 56 s on 16 vCPUs (AMD EPYC).", "Our DFT code, r²SCAN DFPT Γ-point phonons, permittivity and Born charges with their ground state (8 atoms, 120 k-points, 480-point k-mesh for the density and further k-points of its own for the field's response): 7.6 min on 16 vCPUs (Intel Xeon).", "pydefect, finite-size charge corrections, 12 runs: 3 s each on 4 vCPUs (AMD EPYC), summing to 36 s.", "Its runs, timed or not, include those on the perfect crystal, and any on an element, but not those behind its hull of competing phases."]}}